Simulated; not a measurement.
{"conductor": "WC (WC type)", "boundary": "(10-15) twin boundary", "disorientation_deg": 65, "series": ["The resistance of grain boundaries in WC (WC type): twins by 180° on planes through [1-210]", "The resistance of the (10-15) twin boundary in WC type conductors"], "method": "Landauer transmission at zero bias between two semi-infinite perfect crystals, from plane-wave PAW DFT in our DFT code, in r²SCAN, PBEsol, LAK (the meta-GGA of Lebeda, Aschebrock and Kümmel) and PBEsol+SOC (with spin–orbit coupling), all on one structure. The junction's potential comes from a slab of 246 atoms, with about 25 Å or more of each crystal, k-points that span 57 Å or more, Fermi–Dirac occupations at 300 K and no search for lower electronic states. Each crystal's potential comes from a bulk run of its own. The plane waves fade out smoothly around 390 eV in r²SCAN, 390 eV in PBEsol, 570 eV in LAK and 390 eV in PBEsol+SOC. The conductance per area, G, is averaged over the electrons' energies at 300 K, with the atoms at rest, and is summed over 1,254 inequivalent k-points in r²SCAN, which the program refined. With G₁ and G₂ the perfect crystals' ballistic conductances, the specific resistance is 1/G − (1/G₁ + 1/G₂)/2, a formula that takes the arriving electrons' directions to be randomised. 1 fΩ m² is 10⁻¹⁵ Ω m². In r²SCAN, PBEsol, LAK and PBEsol+SOC we left out the program's second self-consistent run, at 300 K and on refined k-points.", "structure_found_by": "The clean boundary is flat, ordered and at 0 K. 5,471 trials on interatomic potentials, ranked by the learned potential PET-MAD, proposed its forms, at the crystal's own composition. r²SCAN relaxed the best in a periodic bicrystal, whose boundaries are about 13 Å apart, and this is the lowest that ended soundly, or the simplest that ties with it. It was then set between two perfect crystals at r²SCAN's lattice, which were held at the offset of that bicrystal's grains, and r²SCAN relaxed the 19 Å between them again, in a slab with about 7 Å or more of each.", "tests": "On 15 ordered grain boundaries in 11 conductors, 25 Å of each crystal in the slab changed the resistance by at most 0.5%. Relaxing a region about 10 Å thicker around each of those boundaries changed its resistance by at most 2%. As a second code, SIESTA with TBtrans repeated 200 of our smaller ordered boundaries in PBEsol, on the same structures and by the same formula. Of those, 95 had a guest, and 183 were drawn at random. It gave no result on 2 more. Our DFT code's whole resistance differed from SIESTA's by a median 1.3%, and by at most 20%.", "lab_check": "We found no usable measurement of the resistance of a boundary or fault in such a compound. On elemental metals' clean boundaries this method missed its lab check, as in earlier studies, since real polycrystals resisted up to several times as much.", "doubts": ["Some of these results are doubtful; see the notes after them."], "results": {"r²SCAN": {"specific_resistance_fOhm_m2": 14.9, "conductance_per_fOhm_m2": 0.05234, "perfect_crystal's_ballistic_conductance_per_fOhm_m2": 0.235, "percent_of_channels_reflected": 77.8, "program's_estimate_of_the_k_sum's_error_in_the_conductance_percent": 0.8}, "PBEsol": {"specific_resistance_fOhm_m2": 13.8, "conductance_per_fOhm_m2": 0.05664, "perfect_crystal's_ballistic_conductance_per_fOhm_m2": 0.259, "percent_of_channels_reflected": 78.2, "program's_estimate_of_the_k_sum's_error_in_the_conductance_percent": 0.8}, "LAK": {"specific_resistance_fOhm_m2": 16.4, "conductance_per_fOhm_m2": 0.0466, "perfect_crystal's_ballistic_conductance_per_fOhm_m2": 0.196, "percent_of_channels_reflected": 76.2, "program's_estimate_of_the_k_sum's_error_in_the_conductance_percent": 0.8}, "PBEsol+SOC": {"specific_resistance_fOhm_m2": 13.2, "conductance_per_fOhm_m2": 0.05744, "perfect_crystal's_ballistic_conductance_per_fOhm_m2": 0.238, "percent_of_channels_reflected": 75.9, "program's_estimate_of_the_k_sum's_error_in_the_conductance_percent": 1.0}}, "range_across_methods_as_percent_of_their_mean": 21.7, "resistivity_that_one_such_boundary_across_a_line_every_10_nm_would_add_uOhm_cm": {"r²SCAN": 149, "PBEsol": 138, "LAK": 164, "PBEsol+SOC": 132}, "copper_calculated_likewise": {"boundary": "Σ5 (210)[001] symmetric tilt boundary", "specific_resistance_fOhm_m2": {"r²SCAN": 0.142, "PBEsol": 0.14, "LAK": 0.146}, "this_boundary's_over_that": {"r²SCAN": 100, "PBEsol": 99, "LAK": 110}}, "the_boundary": {"about": "In r²SCAN, for the clean boundary in the periodic bicrystal. A bond joins unlike atoms within 2.75 Å. An atom is disturbed if its neighbours lie, as a root mean square, over a tenth of the shortest bond from their places in either grain.", "lattice_constants_A": [2.913, 2.913, 2.836], "energy_J_m2": 3.392, "excess_volume_A3_per_A2": 0.39, "repeat's_area_A2": 37.7, "the_boundary's_plane_is": "no mirror or glide plane", "disturbed_atoms_per_nm2": 47.8, "net_bonds_missing_per_nm2": 15.9, "shortest_distances_A": {"bicrystal": {"C–C": 1.47, "C–W": 2.06, "W–W": 2.75}, "bulk": {"C–C": 2.84, "C–W": 2.2, "W–W": 2.84}}}, "its_electrons": {"method": "r²SCAN", "percent_reflected_at_0.15_eV_below_the_Fermi_level_at_it_and_0.15_eV_above": [78, 78, 76], "least_and_most_Bader_charge_e": {"between_the_crystals": {"C": [-1.66, -0.97], "W": [0.96, 1.68]}, "in_the_lower_crystal": {"W": 1.49, "C": -1.49}}}, "structure": {"repeat_in_the_plane_A": [[2.9127, 0.0, 0.0], [-1.4563, 12.927, 0.0]], "lower_crystal": {"fills_the_heights_below_A": 3.615, "vectors_A": [[-2.9127, 0.0, 0.0], [1.4563, -12.927, 0.0], [-1.4563, 2.461, 0.5533]], "atoms_A": [["W", 1.456, 2.126, 5.045], ["C", 0.0, 2.635, 6.613]]}, "atoms_between_A": [["C", 0.0, 3.264, 3.85], ["W", 0.0, 10.126, 3.937], ["C", 1.456, 5.718, 4.407], ["W", 1.456, 12.591, 4.48], ["C", 0.0, 8.168, 4.96], ["W", 1.456, 2.133, 5.039], ["C", 1.456, 10.631, 5.496], ["W", 0.0, 4.59, 5.608], ["C", 1.456, 0.18, 6.044], ["W", 1.456, 7.041, 6.17], ["C", 0.0, 2.644, 6.616], ["W", 0.0, 9.497, 6.704], ["C", 1.456, 5.094, 7.201], ["W", 1.456, 11.974, 7.222], ["C", 0.0, 7.543, 7.752], ["W", 1.456, 1.513, 7.8], ["C", 1.456, 10.008, 8.248], ["W", 0.0, 3.961, 8.389], ["C", 0.0, 12.504, 8.772], ["W", 1.456, 6.423, 8.973], ["C", 0.0, 1.978, 9.377], ["W", 0.0, 8.877, 9.489], ["W", 1.456, 11.343, 9.947], ["C", 1.456, 4.466, 9.977], ["W", 1.456, 0.863, 10.527], ["C", 0.0, 6.973, 10.573], ["C", 1.456, 9.416, 11.031], ["W", 0.0, 3.261, 11.132], ["C", 0.0, 11.874, 11.377], ["W", 1.456, 5.867, 11.767], ["W", 0.0, 8.407, 12.321], ["C", 1.456, 3.654, 12.632], ["W", 1.456, 10.899, 12.661], ["C", 0.0, 6.53, 13.288], ["W", 0.0, 4.529, 13.854], ["C", 0.0, 11.727, 13.874], ["C", 1.456, 9.109, 13.963], ["W", 1.456, 2.151, 14.326], ["C", 0.0, 6.587, 14.759], ["W", 1.456, 12.718, 14.942], ["W", 0.0, 10.165, 15.332], ["C", 1.456, 4.067, 15.373], ["W", 1.456, 7.714, 15.868], ["C", 0.0, 1.694, 15.891], ["C", 0.0, 12.132, 16.472], ["W", 0.0, 5.251, 16.512], ["C", 1.456, 9.674, 16.918], ["W", 1.456, 2.792, 17.095], ["C", 0.0, 7.206, 17.455], ["W", 0.0, 0.342, 17.657], ["C", 1.456, 4.748, 18.076], ["W", 0.0, 10.788, 18.138], ["C", 0.0, 2.292, 18.653], ["W", 1.456, 8.338, 18.668], ["C", 0.0, 12.743, 19.198], ["W", 0.0, 5.886, 19.262], ["C", 1.456, 10.281, 19.715], ["W", 1.456, 3.424, 19.842], ["C", 0.0, 7.834, 20.259], ["W", 0.0, 0.953, 20.396], ["C", 1.456, 5.375, 20.833], ["W", 0.0, 11.411, 20.927], ["C", 0.0, 2.909, 21.4], ["W", 1.456, 8.958, 21.469], ["C", 1.456, 0.443, 21.952], ["W", 0.0, 6.505, 22.031]], "upper_crystal": {"fills_the_heights_above_A": 22.269, "vectors_A": [[2.9127, 0.0, 0.0], [-1.4563, 12.927, 0.0], [1.4563, -2.461, 0.5533]], "atoms_A": [["W", 0.0, 10.801, 18.165], ["C", 1.456, 10.292, 19.733]]}}, "notes_on_the_results": {"doubts": ["Few or none of the search's random starts led straight to this form, so a lower one may well exist.", "In LAK: a crystal has few channels. "]}, "run_times": ["r²SCAN relaxation between two leads, in our DFT code (118 atoms): 106 s on 32 vCPUs (AMD EPYC 9755).", "r²SCAN transmission in our DFT code (246 atoms): 442 s on one H100.", "PBEsol transmission in our DFT code (246 atoms): 457 s on one H100.", "LAK transmission in our DFT code (246 atoms): 378 s on one H100.", "PBEsol+SOC transmission in our DFT code (246 atoms): 3,447 s on one H100."]}